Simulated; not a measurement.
{"formula": "BaCu3InS4", "space_group": "Ama2", "property": "lattice thermal conductivity", "of": {"temperature_K": 600}, "method": {"name": "the phonons' Boltzmann equation with three-phonon, four-phonon and isotope scattering, and wave-like tunnelling between branches, on forces from r²SCAN", "program": "The DFT code, phono3py 4.13 and FourPhonon 1.3, with our own scripts for the force constants", "known_error": "In our tests near 300 K, some in PBEsol, crystals that were too anharmonic for this method or had imaginary modes came out at 0.3 to 4 times the measured value."}, "notes": ["The crystal is taken as perfectly ordered, and any mixing of its elements on one kind of site, as in a solid solution, would usually lower the conductivity, and greatly if their masses differ widely.", "An element's sites are numbered in the order in which the structure lists them.", "Wavevectors q are in the reciprocal axes of the conventional cell.", "The remaining notes are on the crystal's structure and ground state.", "r²SCAN puts Cu's and Ag's filled d levels too high, so such a compound's gap is typically 0.6 to 1.1 eV too narrow, and can close."], "caution": "Some of these results are doubtful; see the notes after them.", "values": {"conductivity_W_per_m_K": null}, "structure": {"cell": {"a": 10.557, "b": 10.763, "c": 6.684}, "sites": [["Ba", "4a", 0, 0, 0], ["Cu", "4b", 0.25, 0.1126, 0.2976], ["Cu", "8c", 0.1234, 0.2136, 0.5879], ["In", "4b", 0.25, 0.3653, 0.0888], ["S", "4b", 0.25, 0.0754, 0.7508], ["S", "4b", 0.25, 0.4056, 0.7296], ["S", "8c", 0.0738, 0.248, 0.2547]], "relaxed_in": "r²SCAN", "starting_structure": "a calculated one from the Open Quantum Materials Database"}, "ground_state": {"method": "r²SCAN", "program": "dft", "energy_above_hull_meV_per_atom": 12, "magnetic_order": "none"}, "notes_on_the_results": {"notes": ["The conductivity isn't settled, since in displacements as large as thermal motion's at 600 K the cubic forces are 34.5% of the harmonic ones, and we trust force constants of the lattice at rest only up to 30%. The fitted force constants give no imaginary phonon.", "Its phonons' widths are on average 57.7% of their frequencies, counting none as over 100%, where we trust this perturbation theory only up to 8%. Without four-phonon scattering, whose calculated rates are unsure once they are so high, the mean width would be 29.2%. The solution itself came to 0.24 W/(m K), as a mean over directions. That and the figures below may be far off, and count as no values. In our tests, crystals that were too anharmonic mostly came out at 0.4 to 0.9 times their measured conductivities, but CuI at 4 times. The force constants were fitted to the forces in 78 randomly displaced supercells, with Born charges found by perturbation theory with r²SCAN.", "By direction, the solution came to 0.23 W/(m K) along a, 0.24 along b and 0.24 along c.", "The heat capacity is 1.93 MJ/(m³ K). In displacements as large as classical thermal motion's, the cubic forces are 35% of the harmonic ones. The strongest bonds set that figure, which says little of a loosely held atom. Over all the modes, most of which carry little heat, the phonons' widths are on average 57.7% of their frequencies, and would be 29.2% without four-phonon scattering. Four-phonon collisions make 50% of the scattering of those that carry the heat.", "Half of the heat is carried by phonons below 62 cm⁻¹, and nine tenths below 271, in a spectrum that reaches 343 and whose widest gap runs from 145 to 166. Half is carried by free paths of over 0.11 nm, in modes that hold 3.7% of the heat capacity. Half is carried by phonons that are faster than 0.95 km/s, and half by those that live longer than 0.15 ps. These medians follow whichever modes still carry the heat, so more scattering can raise them.", "By frequency, in steps of 50 cm⁻¹ from zero, the shares of the heat are 42, 24, 12, 2, 8, 5 and 6%. By branch, counted from the lowest at each wavevector, the first 6 carry 1, 3, 22, 14, 3 and 3%, and the other 48 together 55%.", "These are the 8 modes with the largest shares of the heat on this mesh of 350 wavevectors, each with its number of equivalent wavevectors, its frequency, speed and lifetime, and their joint share: branch 4 at q = (1/5, 0, 0), ×2, 27 cm⁻¹, 4.1 km/s, 0.61 ps, 7.0%; branch 3 at q = (2/5, 0, 1/7), ×4, 30 cm⁻¹, 1.8 km/s, 1.0 ps, 3.1%; branch 3 at q = (1/5, 1/5, 1/7), ×8, 26 cm⁻¹, 2.3 km/s, 0.25 ps, 3.0%; branch 3 at q = (2/5, 1/5, 1/7), ×8, 32 cm⁻¹, 1.7 km/s, 0.43 ps, 2.4%; branch 2 at q = (0, 0, 1/7), ×2, 16 cm⁻¹, 2.1 km/s, 0.49 ps, 1.8%; branch 3 at q = (1/5, 0, 1/7), ×4, 21 cm⁻¹, 1.9 km/s, 0.38 ps, 1.8%; branch 3 at q = (1/5, 0, 2/7), ×4, 34 cm⁻¹, 1.9 km/s, 0.42 ps, 1.4%; branch 3 at q = (0, 2/5, 1/7), ×4, 32 cm⁻¹, 1.9 km/s, 0.41 ps, 1.4%. The modes nearest Γ also stand for the longer waves that the mesh misses, so their shares, and those of the lowest frequencies, depend on the mesh. The four-phonon rates are sampled at random, so the lifetime and share of a mode that is scattered mostly that way can be far off.", "It would be 19% higher without four-phonon scattering, the same with one isotope of each element, and the same by relaxation times, which treat every collision as resisting the flow. Tunnelling between modes gives 93% of it, or 0.22 W/(m K), which is left out of the shares of the heat above. In grains of 100 nm, whose walls scatter every phonon, it is 0.24 W/(m K), or 100% as much. Of the heat in those grains, tunnelling aside, half is carried below 62 cm⁻¹ and nine tenths below 272, and the lowest three branches carry 26%. With the bulk crystal's tunnelling, the conductivity within such a grain is 0.23 W/(m K) along a, 0.24 along b and 0.24 along c. Tunnelling isn't calculated again for the mean values without four-phonon scattering, with one isotope of each element and in grains, but is held at 0.22 W/(m K).", "By the fitted force constants, the lowest optical mode at Γ is 17 cm⁻¹, with 88% of its kinetic energy on Cu (83% on Cu2); and the lowest mode of the waves that double the cell, at q = (1/2, 0, 0), is 10 cm⁻¹, with 77% of its kinetic energy on Cu (69% on Cu2). Under 40 cm⁻¹ the fit can be off by tens of cm⁻¹, and can hide a weak instability.", "At 600 K its phonons are strongly damped. Heat then also shifts their frequencies, which is left out, and can change the value by a third or more.", "Its harmonic spectrum, by frozen waves, leaves it unsettled whether any mode is imaginary. The lowest came out at 4i cm⁻¹ at q = (1/5, 0, 0)."]}, "run_times": {"this_property": ["Drawing of randomly displaced supercells: 1 s on 4 vCPUs (Intel Xeon).", "r²SCAN single point, 82 runs: from 12 s (54 atoms, 6 k-points) to 57 s (90 atoms, 12 k-points) on 16 vCPUs (AMD EPYC), summing to 38 min.", "r²SCAN DFPT permittivity and Born charges with their ground state (18 atoms, 75 k-points, further k-points of its own for the field's response): 2.3 min on 16 vCPUs (AMD EPYC).", "phono3py and FourPhonon, phonon Boltzmann transport with three-phonon scattering and randomly sampled four-phonon processes, after a fit of force constants to given forces (18 atoms, 350 three-phonon q-points): 3.6 min on 16 vCPUs (AMD EPYC).", "Together these used 12 vCPU-hours."]}}